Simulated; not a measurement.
{"material": "amorphous Si₄₈B₃₀Al₁₄Sr₈ oxide", "nominal_atomic_percent": {"Al": 5.19, "B": 11.11, "O": 62.96, "Si": 17.78, "Sr": 2.96}, "how_its_cells_were_made": "The learned potential PET-MAD-S 1.6 cooled 6 melts of about 99 atoms (starting temperature 4200 to 4500 K) at 120 K/ps, with its pressure corrected to DFT's, to 45% of their starting temperature, and then to 300 K in a few ps. VASP, in r²SCAN+rVV10 without spin, then relaxed each glass's atoms and volume at 0 K. Springs kept the hot anions from pairing. So fast a quench leaves more disorder than a real glass has, and the composition may really crystallise or unmix.", "cell": "Number 2 of 5. One cell's values scatter about the glass's.", "atoms_in_the_cell": {"Al": 5, "B": 11, "O": 63, "Si": 18, "Sr": 3}, "structure": {"method": "A learned potential's quench, last relaxed in r²SCAN+rVV10 by our DFT code.", "cubic_cell_side_angstrom": 11.092, "positions_angstrom": {"Al": [[1.01, 2.28, 10.32], [7.94, 1.91, 6.2], [2.31, 6.89, 6.99], [3.55, 7.99, 3.01], [8.16, 8.9, 0.05]], "B": [[4.82, 10.22, 8.55], [0.91, 4.74, 4.47], [8.22, 10.1, 3.67], [1.39, 1.94, 2.16], [5.35, 4.53, 1.17], [7.87, 6.2, 3.66], [6.74, 6.63, 1.27], [5.92, 1.31, 8.18], [2.84, 0.07, 10.05], [4.94, 5.42, 3.4], [9.8, 0.14, 5.35]], "O": [[8.57, 5.06, 4.02], [1.0, 2.28, 0.95], [9.8, 8.63, 0.59], [2.17, 7.34, 1.69], [2.27, 10.82, 3.92], [5.92, 5.67, 0.67], [6.85, 1.13, 2.19], [2.39, 8.12, 8.25], [3.1, 10.88, 0.27], [2.48, 6.15, 10.51], [0.79, 7.4, 6.19], [2.14, 7.84, 4.02], [7.06, 1.72, 10.74], [9.25, 0.68, 6.46], [8.87, 3.39, 6.18], [2.72, 1.96, 2.59], [10.59, 2.27, 9.47], [8.16, 10.66, 0.36], [4.77, 0.68, 3.69], [0.07, 10.95, 5.22], [1.93, 3.7, 9.81], [1.8, 0.82, 9.67], [0.23, 9.51, 7.97], [8.7, 9.12, 2.88], [1.96, 5.47, 7.98], [4.62, 6.69, 3.12], [2.04, 4.09, 4.8], [0.97, 5.48, 3.32], [9.43, 8.46, 6.29], [10.89, 4.66, 5.28], [4.32, 4.98, 9.18], [3.91, 3.82, 6.53], [5.35, 5.01, 4.65], [7.05, 7.93, 7.03], [10.86, 7.29, 8.56], [6.89, 10.27, 3.87], [3.89, 8.4, 0.03], [6.99, 7.82, 0.7], [6.43, 6.7, 9.22], [0.47, 1.45, 3.11], [3.57, 10.61, 8.99], [5.15, 2.0, 9.1], [5.97, 5.2, 7.15], [1.46, 2.67, 7.03], [7.88, 8.94, 9.38], [5.57, 0.02, 7.82], [4.93, 4.42, 2.45], [4.13, 9.45, 2.35], [7.68, 7.22, 4.58], [9.1, 11.02, 4.2], [5.28, 8.97, 8.7], [3.79, 6.5, 6.2], [6.93, 1.69, 4.84], [10.75, 7.52, 2.78], [1.28, 8.52, 10.57], [3.04, 1.7, 5.31], [5.62, 10.59, 0.41], [0.11, 10.01, 2.55], [6.76, 4.09, 9.45], [7.12, 1.77, 7.75], [7.38, 6.22, 2.42], [5.17, 3.42, 0.37], [8.94, 5.95, 6.5]], "Si": [[2.5, 7.59, 0.09], [4.24, 9.82, 0.8], [2.56, 3.12, 6.0], [6.36, 0.73, 3.71], [6.69, 8.16, 8.61], [5.86, 5.27, 8.77], [0.99, 8.36, 9.0], [10.12, 8.86, 2.13], [9.26, 4.73, 5.43], [3.24, 1.05, 3.83], [1.16, 7.04, 3.04], [6.01, 2.87, 10.2], [0.67, 11.03, 3.66], [10.78, 8.11, 7.09], [2.7, 5.01, 9.35], [4.71, 5.19, 6.12], [6.89, 0.47, 0.73], [8.21, 7.37, 6.1]], "Sr": [[10.93, 4.14, 8.05], [1.74, 0.32, 7.19], [9.02, 0.58, 9.19]]}}, "density": {"method": "The volume that VASP's r²SCAN+rVV10 gave after the learned potential's quench.", "known_error": "It was 4% from the measured density (root mean square) in 45 oxide glasses and dense films.", "g_per_cm3": 2.47}, "thermal_conductivity": {"method": "Calculated by the harmonic theory of Allen and Feldman, in r²SCAN+rVV10 without spin, by our plane-wave PAW DFT code. That relaxed the cell's atoms again at its volume, to 0.003 eV/Å, and found its force constants by perturbation theory, at 500 eV and Γ. They were interpolated to 4×4×4 wavevectors, with the long-ranged forces of the Born charges. A mode's diffusivity sums its couplings to the others by the heat flux, and we gave that sum's delta function a Gaussian's standard deviation of 1.6 meV, which is four spacings of the lower half of the modes. The modes have Bose–Einstein statistics, and the structure is frozen at every temperature. Anharmonicity, the long free paths of sound waves, any electrons' heat and a film's interfaces are left out.", "known_error": "It usually reads low, and it failed its check on films. For about 55 bulk oxide glasses at room temperature, it gave a median 0.8 of the measured value, and 0.65 to 1.1 for eight in ten. About a quarter of those were measured as diffusivities, which we multiplied by our own heat capacities. For 19 oxide and nitride films the median was 0.8 too, but that range was 0.5 to 1.6, and it predicted the changes between one laboratory's films no better than assuming none. In–Zn and In–Ga–Zn oxides read 0.45 to 0.75, and no oxide of Hf or Zr could be checked. Other temperatures are nearly unchecked, and the cold values can be much lower still, as Si₃N₄'s was at 100 K.", "at_300_k_w_per_m_k": 0.712, "along_x_y_and_z_at_300_k_w_per_m_k": [0.665, 0.715, 0.757], "by_temperature_w_per_m_k": {"100 K": 0.367, "150 K": 0.497, "200 K": 0.59, "250 K": 0.659, "300 K": 0.712, "400 K": 0.787, "500 K": 0.835, "600 K": 0.868}}, "dielectric_response": {"method": "Perturbation theory in r²SCAN+rVV10 by our DFT code, on a shifted 2×2×2 mesh, with the ions' part from the harmonic modes at Γ. One soft mode can dominate that part in a cell.", "known_error": "These weren't themselves checked against measurements. In 356 oxide cells both constants were a median 2% above those of a method in VASP, whose static constant erred by about 25% against measured oxides. That one was 1.6 to 1.8 times too high for five of nine films with much La or Zr, and only 0.4 to 0.6 of the four highest measured constants, those of Nb₂O₅, SrTa₂O₆, LaLuO₃ and a bismuth borate.", "electronic_dielectric_constant": 2.31, "static_dielectric_constant": 4.83, "mean_born_charges_e": {"Al": 2.67, "B": 2.24, "O": -1.61, "Si": 3.14, "Sr": 2.39}}, "notes_on_the_results": {"remarks": ["One melt gave no relaxation. The relaxation stalled."]}, "run_times": ["r²SCAN+rVV10 relaxation, perturbation theory with a field and Allen–Feldman sums in our DFT code (100 atoms): 372 s on 16 vCPUs (AMD EPYC)."]}